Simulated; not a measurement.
{"formula": "InSnAsSe", "space_group": "P3m1", "property": "Mössbauer parameters", "of": {"nucleus": "119Sn"}, "method": {"name": "r²SCAN+rVV10", "program": "dft", "known_error": "In our tests its isomer shifts missed 27 measured ones by 0.12 mm/s on average, and its splittings were typically a quarter off, and too large for tin(II)."}, "notes": ["The parameters are for atoms at rest. Velocities are for the γ ray of 23.87 keV. The splitting has the sign of eQVzz, for the excited level's tabulated quadrupole moment Q of −132 mb (Stone, IAEA, INDC(NDS)-0833, 2021).", "The isomer shift is against CaSnO₃ or SnO₂, from the density at the nucleus by a straight line that is fitted to the measured shifts of 27 sites. How well it ranks similar crystals hasn't been tested.", "Spin–orbit coupling is left out, which can move the gradients at and beside In and Sn. In our tests it moved some heavy elements' by next to nothing, and Bi's in Bi₂Se₃ by over half."], "caution": "The crystal's structure or ground state is in some doubt; see the notes after the results.", "structure": {"cell": {"a": 4.059, "c": 8.163}, "sites": [["In", "1a", 0, 0, 0], ["Sn", "1a", 0, 0, 0.3441], ["As", "1b", "1/3", "2/3", 0.4923], ["Se", "1c", "2/3", "1/3", 0.8485]], "relaxed_in": "r²SCAN+rVV10", "starting_structure": "a calculated one from the Alexandria database"}, "values": {"sites": {"Sn": {"isomer_shift_mm_per_s": 1.84, "quadrupole_splitting_mm_per_s": 0.33, "Vzz_1e21_V_per_m2": -4.04, "asymmetry": 0, "Vzz_axis": "along c (towards a neighbouring In)"}}}, "ground_state": {"method": "r²SCAN+rVV10", "program": "dft", "energy_above_hull_meV_per_atom": 67, "magnetic_order": "none"}, "notes_on_the_results": {"notes": ["By Löwdin's projections, Sn's valence shell holds 1.32 s and 2.40 p electrons, of which the p orbital along the axis of Vzz holds 0.87 electrons, and the two across it 0.76 each on average. These counts move charge from anions to cations, so they compare only between sites with like neighbours, and to about 0.03 electron. In our tests an imbalance of under 0.2 electron followed the gradient poorly. In a few test crystals an s electron was worth about +3.6 mm/s of shift, and a p electron −0.4.", "The remaining notes are on the crystal's structure and ground state.", "In r²SCAN+rVV10, a gap as narrow as this crystal's is often half the real one, or less."]}, "run_times": {"this_property": ["r²SCAN+rVV10 single point with electric field gradients (4 atoms, 405 k-points): 12 s on 4 vCPUs (AMD EPYC).", "r²SCAN+rVV10 single point (4 atoms, 405 k-points): 12 s on 4 vCPUs (AMD EPYC).", "Together these used 96 vCPU-seconds."]}}